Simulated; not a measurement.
{"formula": "CrSb2", "space_group": "Pnnm", "property": "optical response and colour of a metal", "method": {"name": "r²SCAN", "program": "dft", "known_error": "In our tests on 21 metals, its reflectance near 633 nm missed the measured one by 4 percentage points in the median, but by 19 to 28 in copper, TiN and AuAl₂, and in an earlier test by 38 in VN."}, "notes": ["The spectrum is that of independent particles, without local fields or spin–orbit coupling. The free electrons' damping isn't calculated, but taken as 0.1 eV. The transitions between bands are smeared by 0.1 eV, and their lifetimes, which would smooth peaks and dips, are left out.", "A reflectance is a flat surface's at normal incidence, and the colour is that of its mirror reflection in daylight. They and ε are means over polarisations. The film is free-standing and has that mean ε, and the sunlight is AM1.5G. The sphere is far smaller than the wavelength, and a value for a range is a mean over photon energy.", "These are the figures of the magnetic order that is given, and can change much with that order. The plasma energy and colour can be far off if the moments are false. Its magnetic order, with its orbitals, has less symmetry than the structure, and so adds to any difference between polarisations. Domains, or warmth, would average that part out.", "The remaining notes are on the crystal's structure and ground state.", "r²SCAN puts the magnetic metals Cr, Fe and Co too low in energy beside many of their compounds, so one that has been made can seem unstable, most of all where that element is among its competing phases.", "r²SCAN can give a metal moments that are too large, or that the real one lacks, and can choose the wrong order.", "r²SCAN's large moments on Cr made several metals' volumes over 5% too large in our tests."], "caution": "Some of these results are doubtful; see the notes after them.", "structure": {"cell": {"a": 6.085, "b": 6.952, "c": 3.323}, "sites": [["Cr", "2a", 0, 0, 0], ["Sb", "4g", 0.1767, 0.3648, 0]], "relaxed_in": "r²SCAN", "starting_structure": "a measured one from the Crystallography Open Database"}, "values": {"unscreened_plasma_energy_of_free_electrons_eV": null, "polarisation_of_plasmon_and_onset": "none, as they are those of the mean ε", "lowest_plasmon_eV": null, "interband_onset_eV": null, "reflectance_percent": {"450 nm": 56, "550 nm": 54, "633 nm": 55, "650 nm": 55}, "permittivity_at_633_nm": {"ε1": 12, "ε2": 27}, "interband_ε2": {"0.5 eV": 13, "0.75 eV": 17, "1 eV": 25, "1.25 eV": 23, "1.5 eV": 25, "2 eV": 26, "3 eV": 21, "5 eV": 9.9}, "colour_CIELAB": {"L*": 78, "a*": 2, "b*": -1, "C*": 2}, "sunlight_absorbed_by_an_opaque_piece_percent": 47, "daylight_through_a_10_nm_film_percent": 18, "width_of_hyperbolic_range_eV": 0.0, "absorption_of_a_small_sphere_in_water_um2_per_um3": {"400 to 700 nm": 9.3, "700 to 1350 nm": 2.6}, "mean_interband_ε2_from_800_to_2500_nm": 21}, "measured": ["The measured band gap is 0.1 eV, at an unstated temperature, taken here to be of the form with space group Pnnm (quoted by Linnemann et al., arXiv:2407.17136, 2024).", "A measured gap includes the effects of vibrations and of spin–orbit coupling, which usually narrow it, and an optical one is lower again by the exciton's binding. Where the gap is indirect, a value that isn't said to be direct or indirect may be the lowest direct gap."], "ground_state": {"method": "r²SCAN", "program": "dft", "energy_above_hull_meV_per_atom": 16, "magnetic_order": "antiferromagnetic"}, "notes_on_the_results": {"notes": ["A gap has been measured in this crystal, though the bands that are used here have none. So it may really be no metal, and the results hold only for the calculated state.", "In this method it is a semimetal, whose few free carriers depend on how the Fermi level is smeared. Their plasma energy comes out about 1.5 eV (1.3 along a, 0.9 along b and 2.0 along c), which is too rough to count as a value, and the plasmon gets none either.", "Up to 8 eV, the mean ε₂ of the transitions between bands has a local peak of 27 at 1.9 eV. It is already over 1 at 0.3 eV, the lowest energy that is looked at, so no onset is given.", "At 633 nm, by axis, ε is 21 + 27i along a, 16 + 21i along b and −0.58 + 32i along c. Depending on the polarisation, it reflects 54% along a, 50% along b and 61% along c, a contrast of 12 points by the unrounded values.", "The absorption of a small sphere of it in water has no strong, clear peak between 0.5 and 5 eV, but rises to 54 μm² per μm³ by 5 eV. The sphere's plasmon needs ε₁ near −3.5 and a small ε₂.", "From 1.93 eV to 3.60 eV, ε₁ is negative for one polarisation and positive for another. But to count as hyperbolic it has to be larger in size than ε₂ in both, and no such range is 0.05 eV wide. Within that stretch it comes nearest at 2.86 eV, where ε is 2.8 + 21i along a, 6.8 + 26i along b and −5.1 + 19i along c.", "The remaining notes are on the crystal's structure and ground state.", "In its magnetic order, a distortion strains the crystal by up to 0.3% and shifts atoms by up to 0.02 Å, which is averaged out in the structure that is given."]}, "run_times": {"this_property": ["r²SCAN single point with independent-particle optics (12 atoms, 320 k-points, 99 empty bands, spin-polarised): 2.0 h on 16 vCPUs (AMD EPYC)."]}}